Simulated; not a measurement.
{"formula": "Al2O3", "space_group": "C2/m", "property": "point defect", "of": {"defect": "Mg on Al's site", "site": ["Al", "4i", 0.342, 0, 0.1828]}, "method": {"name": "DD-RSH-CAM supercell at one k-point, with the atoms relaxed from where r²SCAN left them after a search in PBEsol, and corrected for its size, with r²SCAN's changes of energy in a larger supercell of 190 atoms", "program": "VASP 6.6.1, with our DFT code for the band gap and the permittivities, and pydefect 0.10.1 for the correction", "known_error": "Four deep acceptors' levels were 0.4 to 1.2 eV deeper than measured; those tests had no larger supercell and no relaxation in the hybrid."}, "notes": ["This Mg has no valence electron left to give once the defect's charge is −1, so at +1 the further holes are on the host's atoms. Only the nearest neighbours are listed, so longer bonds may be left out. An element's sites are numbered in the order in which the structure lists them.", "The remaining notes are on the crystal's structure and ground state.", "A real form can lie above another if it is made at high pressure or temperature. DFT can also misrank two forms, as r²SCAN puts rutile above anatase, and hcp Co above bcc.", "The gap in r²SCAN is typically 20 to 30% too narrow, by our tests."], "caution": "Some of these results are doubtful; see the notes after them.", "values": {"host_band_gap_eV": 8.69, "stable_charges": [1, 0, -1], "further_charges_may_be_stable": true, "transition_levels": [{"charges": "+1/0", "above_valence_band_eV": 0.86, "below_conduction_band_eV": 7.84}, {"charges": "0/-1", "above_valence_band_eV": 2.32, "below_conduction_band_eV": 6.37}], "capture_of_a_carrier": {"charge_before": 0, "captures": "electron", "zero_phonon_line_eV": 6.37, "relaxation_energy_eV": 1.69, "mean_phonon_energy_meV": 74, "huang_rhys_factor": 22.7, "classical_barrier_to_nonradiative_capture_eV": 3.25, "emission_peak_if_radiative_eV": 4.69, "emission_width_at_300_K_eV": 0.88}}, "measured": ["Measured on Al2O3 (sapphire, R-3c): defect level above the valence band 0.7 eV (single crystal, for Mg, 220 to 300 K, acceptor, thermal energy to free trapped hole, compensated crystals after UV excitation, thermal recombination kinetics).", "Measured on Al2O3 (phase not stated): defect level above the valence band 0.7 eV (for Mg, acceptor on Al site, hole release energy).", "Measured on Al2O3 (phase not stated): defect level above the valence band 0.7 eV (for Mg, acceptor, Al site, hole emission energy, thermal annealing kinetics)."], "structure": {"cell": {"a": 11.809, "b": 2.91, "c": 5.62, "beta": 104.05}, "sites": [["Al", "4i", 0.0904, 0, 0.2957], ["Al", "4i", 0.342, 0, 0.1828], ["O", "4i", 0.1606, 0, 0.6089], ["O", "4i", 0.1735, 0, 0.067], ["O", "4i", 0.4952, 0, 0.7573]], "relaxed_in": "r²SCAN", "starting_structure": "a measured one from the Crystallography Open Database"}, "ground_state": {"method": "r²SCAN", "program": "our DFT code", "energy_above_hull_meV_per_atom": 21, "magnetic_order": "none"}, "notes_on_the_results": {"notes": ["Charges from +1 to −1 were calculated, in a supercell of 100 atoms whose images lie 10.2 Å apart. There, at one mean-value k-point, away from Γ, VASP relaxed 36 defect structures with PBEsol, and then, with r²SCAN, the best at each charge that the defect held. A relaxation stops, often at its first step in the second functional, once it is predicted to gain under 4 meV more in the first or 8 meV in the second, and that gain is counted. One that runs out of steps may have up to 50 meV left. The size correction (after Kumagai and Oba) uses a static permittivity of 8.0 to 8.5 by axis. Each of two sites of Al had its own search through the charges. The numbers here are for the site Al2, on which the defect costs least in r²SCAN, to within 0.05 eV, at a charge of 0.", "VASP then relaxed the perfect cell and four of the defect's structures in DD-RSH-CAM, on the same lattice. The perfect cell's atoms moved by up to 0.03 Å, which gained 0.08 eV, and the defect's structures were given the same moves beforehand. The valence-band top is the perfect cell's highest level, moved by r²SCAN's step from its k-point to the true top. The gap of 8.69 eV is DD-RSH-CAM's by our DFT code on r²SCAN's structure, plus the 0.02 eV by which relaxing widened it at the cell's k-point. DD-RSH-CAM's share of exact exchange falls from 100% at short range to 34% at long range, which is the inverse of the crystal's electronic permittivity, and is half way between at 0.3 Å.", "With r²SCAN, VASP also relaxed the states that are stable or nearly so in a larger supercell, of 190 atoms whose images lie 12.9 Å apart, and corrected them likewise. That changed their energies by −0.01 eV at 0 and −0.03 eV at −1. DD-RSH-CAM wasn't run in that cell, and its energies at those charges are given the same changes.", "As the Fermi level rises through the gap, the defect's charge goes from +1 to 0, then −1. (+1/0) lies 0.86 eV above the valence-band top and 7.84 eV below the conduction-band bottom. (0/−1) lies 2.32 eV above the valence-band top and 6.37 eV below the conduction-band bottom.", "Counting from the valence-band top, the study from r²SCAN's energies, in HSE06's gap of 6.6 eV, has (0/−1) at 1.45 eV. That puts (0/−1) 5.11 eV below HSE06's conduction-band bottom. That study's energy at a charge of 0 isn't plain r²SCAN's, whose self-interaction tends to spread a carrier. The trapped hole's energy is taken from its orbital, as calculated in the same structure without that carrier.", "At a charge of −1, it has 6 O at 1.98 to 2.13 Å, where Al had 6 O at 1.87 to 2.00 Å. At a charge of 0, with one unpaired electron and 87% of the atoms' spin on one O, it has 6 O at 1.96 to 2.14 Å, where Al had 6 O at 1.87 to 2.00 Å. At a charge of +1, it has 6 O at 1.88 to 2.18 Å, where Al had 6 O at 1.87 to 2.00 Å, and one O atom has moved 1.1 Å off its site, and two O have formed a bond of 1.46 Å.", "The defect's own relaxation in DD-RSH-CAM gained 0.15 eV at +1, 0.04 eV at 0 and 0.01 eV at −1. With self-interaction taken out, the study in r²SCAN traps a hole 1.45 eV from the valence-band top, at a charge of 0. Methods can differ by half an eV or more on such a carrier, even on one structure.", "At a charge of 0 the defect can capture an electron from the conduction-band bottom, which frees 6.37 eV. The atoms then move, by 1.7 amu^½ Å in mass-weighted distance, and give 1.69 eV to phonons, so the emission peaks at 4.69 eV. Of that relaxation, 0.43 eV is the correction for the cell's size, mostly for the ions' polarisation beyond it. The motion and its forces are only those within the cell. By the forces that set off that motion, the phonons' mean energy is 74 meV, and so the Huang–Rhys factor is 23. That makes the band 0.83 eV wide at half its height in the cold, and 0.88 eV at 300 K. The two states' parabolas cross 3.3 eV up, which is the classical barrier to capture without light. Any error in DD-RSH-CAM's gap passes into these energies. Stiff modes rule the phonons' mean energy, so the Huang–Rhys factor is a lower bound. This hybrid's light wasn't checked against measurement.", "The levels on the other site are only for information, and are from r²SCAN's energies in the first supercell, counted from HSE06's valence-band top. On Al1 it costs 0.54 eV more in mid-gap, and has (0/−1) at 1.75 eV.", "No starting structure put a second hole into the first one's distortion, so a state with two may lie lower than any here, which would deepen its level or add one.", "In the study in r²SCAN, the last hole at a charge of +1 is bound hardly more deeply, if at all, than one that traps itself in the perfect crystal, which gains 0.68 eV with its self-interaction avoided. So it may belong or pass to the host, and that charge may not be stable. In our tests on nine oxides of Zn, Cd or main-group metals, DD-RSH-CAM's gap was always wider than the measured one, by 0.7 eV on average. So this gap may be too wide, and levels may lie nearer one edge or both than is given.", "The remaining notes are on the crystal's structure and ground state.", "The crystal lies 21 meV per atom above another structure of this formula, a measured one (COD 2300448) in space group R-3c."]}, "run_times": {"this_property": ["Our DFT code, r²SCAN DFPT permittivity and Born charges with their ground state (10 atoms, 96 k-points, further k-points of its own for the field's response): 11 s on 4 vCPUs (Intel Xeon 6975P-C).", "Our DFT code, RPA@r²SCAN dielectric matrix at one q-point with its ground state (10 atoms, 6 k-points, 841 empty bands, 150 eV screening cutoff): 10 s on 4 vCPUs (AMD EPYC).", "Our DFT code, DD-RSH-CAM single point (10 atoms, 80 k-points): 19 s on 16 vCPUs (Intel Xeon).", "Our DFT code, DD-RSH-CAM's screened stand-in single point with band energies (10 atoms, 80 k-points, bands at 3 k-points): 31 s on 16 vCPUs (AMD EPYC).", "Our DFT code, r²SCAN single point (10 atoms, 96 k-points): 4 s on 4 vCPUs (AMD EPYC 9R45).", "Our DFT code, HSE06 single point with band energies (10 atoms, 80 k-points, bands at 3 k-points): 26 s on 16 vCPUs (AMD EPYC).", "Our DFT code, r²SCAN single point with band energies (10 atoms, 200 k-points, bands at 4 k-points): 7 s on 4 vCPUs (AMD EPYC).", "Our DFT code, r²SCAN DFPT Γ-point phonons, permittivity and Born charges with their ground state (10 atoms, 96 k-points, further k-points of its own for the field's response): 26 s on 4 vCPUs (Intel Xeon 6975P-C).", "pydefect, finite-size charge corrections, 58 runs: 2 to 4 s each on 4 vCPUs, summing to 2.2 min.", "Its runs, timed or not, include those on the perfect crystal, and the semilocal search for the defect's structures."]}}